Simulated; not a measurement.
{"formula": "Rb3AuH6", "space_group": "I4/mmm", "property": "Mössbauer parameters", "of": {"nucleus": "197Au"}, "method": {"name": "r²SCAN", "program": "dft", "known_error": "Those of linear gold(I) were 11 to 38% too small, and those of square-planar gold(III) up to 1.9 mm/s off, most of all where the measured one is near zero."}, "notes": ["Spin–orbit coupling is left out, which can move the gradients at and beside Au. In our tests it moved some heavy elements' by next to nothing, and Bi's in Bi₂Se₃ by over half.", "The line was fitted to shifts from −1.47 to +2.45 mm/s, so one outside that range may be further off.", "The remaining notes are on the crystal's structure and ground state.", "The gap in r²SCAN is typically 20 to 30% too narrow, by our tests."], "values": {"sites": {"Au": {"isomer_shift_mm_per_s": null, "quadrupole_splitting_mm_per_s": 8.71, "Vzz_1e21_V_per_m2": 82.2, "asymmetry": 0, "Vzz_axis": "along c"}}}, "structure": {"cell": {"a": 5.72, "c": 12.406}, "sites": [["Rb", "2a", 0, 0, 0], ["Rb", "4d", 0, 0.5, 0.25], ["Au", "2b", 0, 0, 0.5], ["H", "4e", 0, 0, 0.2227], ["H", "8j", 0.2148, 0.5, 0]], "relaxed_in": "r²SCAN", "starting_structure": "a calculated one, made by putting other elements into a structure from the Materials Project or the Crystallography Open Database and relaxing it with the learned potential PET-OMat"}, "ground_state": {"method": "r²SCAN", "program": "dft", "energy_above_hull_meV_per_atom": 32, "magnetic_order": "none"}, "notes_on_the_results": {"notes": ["The parameters are for atoms at rest. Velocities are for the γ ray of 77.3 keV. The splitting has the sign of eQVzz, for the ground level's tabulated quadrupole moment Q of +547 mb (Stone, IAEA, INDC(NDS)-0833, 2021).", "At Au the isomer shift comes out as +4.71 mm/s.", "By Löwdin's projections in the DFT code, Au's d orbitals hold 9.44 electrons, and dxy + dx²−y² − (dxz + dyz)/2 − dz² is −0.41, with z along the axis of Vzz. These counts move charge from anions to cations, so they compare only between sites with like neighbours, and to about 0.03 electron. A positive imbalance makes Vzz more positive, but uneven p orbitals, which aren't counted, often outweigh it.", "The isomer shift is against a source in Pt, from the density at the nucleus by a straight line that is fitted to the measured shifts of 12 sites. It misses those by nearly a fifth of their range, so the shift isn't given as a value."]}, "run_times": {"this_property": ["r²SCAN single point with electric field gradients (10 atoms, 200 k-points): 9 s on 4 vCPUs (Intel Xeon).", "r²SCAN single point (10 atoms, 200 k-points): 8 s on 4 vCPUs (AMD EPYC).", "Together these used 68 vCPU-seconds."]}}